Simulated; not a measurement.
{"formula": "UCoGa5", "space_group": "P4/mmm", "property": "orbital make-up of the electronic states", "method": {"name": "r²SCAN, with Löwdin's projections of the states", "program": "our DFT code", "known_error": "In our tests on 61 crystals, our DFT code and VASP agreed within 0.05 eV on a centre and 1 point on a share nine times in ten, but another choice of orbitals often changes a share by 10 to 60% of itself, and typically moves a centre by 0.1 eV, or by 0.3 for an early metal's d and 0.7 for a metal's p."}, "notes": ["Our DFT code projects the states on free atoms' orbitals, made orthogonal by Löwdin's method, and our own script averages over energy, so counts and shares are approximate.", "A shell's centre is the mean energy of the middle 80% of its filled states, over all its element's atoms, and its marks are the means around their 10% and 90% points. Its count includes its share of the bonds, so a formally empty shell has one too.", "Energies are from the Fermi level, and states are counted down to −12 eV, or −17 for U 6d, Ga 4s and Ga 4p. A shell may have gaps between its marks, so its centre is a mean and needn't be a level. Weight in a distant band can pull a mark far out, and the centre too.", "In reality the 5f states of U are much changed by spin–orbit coupling and by correlation, which are left out, so their figures are only a rough guide.", "Densities of states are of both spins, and are converged to about 5%, except beside narrow peaks and in dips. Those at the Fermi level are averaged over about 0.1 eV, so beside a steep edge they take in its tail.", "The rest of the states lies in shells that aren't named, such as most elements' outer s, or in no orbital, as between the atoms. Most metals' empty p shells aren't projected on, so their neighbours' counts and shares take in part of that weight.", "The d shell of U is wide enough to take in part of the neighbours' states, so its weight in the filled states and at the Fermi level can be too high.", "The remaining notes are on the crystal's structure and ground state.", "A partly filled 5f shell has several states in r²SCAN, and a calculation can end in one that is up to 0.1 eV per atom above the lowest, with another gap and another ranking of the magnetic orders. In our tests, r²SCAN's volumes for metals with moments on uranium ran from 4% too small to 7% too large.", "DFT can miss strong correlation in the 5f bands of uranium, so the real states at the Fermi level may be quite different.", "r²SCAN can give a metal moments that are too large, or that the real one lacks, and can choose the wrong order."], "caution": "The crystal's structure or ground state is in some doubt; see the notes after the results.", "values": {"filled_shells": {"U 6d": {"electrons_per_atom": 3.2, "centre_eV": -3.33, "lower_mark_eV": -7.4, "upper_mark_eV": -1.0}, "U 5f": {"electrons_per_atom": 2.9, "centre_eV": -0.83, "lower_mark_eV": -2.1, "upper_mark_eV": -0.3}, "Co 3d": {"electrons_per_atom": 7.9, "centre_eV": -1.87, "lower_mark_eV": -3.4, "upper_mark_eV": -0.8}, "Ga 4s": {"electrons_per_atom": 1.0, "centre_eV": -6.32, "lower_mark_eV": -9.4, "upper_mark_eV": -2.9}, "Ga 4p": {"electrons_per_atom": 1.9, "centre_eV": -3.38, "lower_mark_eV": -8.0, "upper_mark_eV": -0.9}}, "states_at_the_fermi_level_per_eV_per_atom": 0.46, "mean_states_per_eV_per_atom_in_ranges_from_the_fermi_level": {"−1.5 to 0 eV": 0.81, "−0.3 to 0 eV": 0.43, "0 to 0.3 eV": 0.38, "0 to 1.5 eV": 0.76}, "shares_at_the_fermi_level_percent": {"U 5f": 39, "Ga 4p": 31, "Co 3d": 15, "U 6d": 9, "Ga 4s": 3, "the rest": 2}, "states_at_the_fermi_level_per_eV_per_atom_of_its_element": {"U 6d": 0.3, "U 5f": 1.26, "Co 3d": 0.48, "Ga 4s": 0.021, "Ga 4p": 0.2}}, "structure": {"cell": {"a": 4.211, "c": 6.772}, "sites": [["U", "1a", 0, 0, 0], ["Co", "1b", 0, 0, 0.5], ["Ga", "1c", 0.5, 0.5, 0], ["Ga", "4i", 0, 0.5, 0.3108]], "relaxed_in": "r²SCAN", "starting_structure": "a measured one from the Crystallography Open Database"}, "ground_state": {"method": "r²SCAN", "program": "our DFT code", "energy_above_hull_meV_per_atom": 0, "magnetic_order": "antiferromagnetic"}, "notes_on_the_results": {"notes": ["Within 1.5 eV of the Fermi level the density of states, per eV and atom and averaged over about 0.1 eV, is highest (1.32) at +1.30 eV. Within 1.5 eV of the Fermi level it is lowest (0.36) at +0.20 eV.", "The remaining notes are on the crystal's structure and ground state.", "The ground state's moments on uranium are the spins alone, without the orbital moments that spin–orbit coupling brings. The real moments on uranium, and their order, may be quite different, and in many such metals they vanish."]}, "run_times": {"this_property": ["Our DFT code, r²SCAN single point with density of states (14 atoms, 6×6×6 k-mesh, 1,210-point k-mesh for the density of states, spin-polarised): 69 s on 16 vCPUs (AMD EPYC)."]}}